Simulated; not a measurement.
{"formula": "ZnSiN2", "space_group": "I-42d", "property": "phonon spectrum", "method": {"name": "harmonic phonons by finite displacements in r²SCAN", "program": "The DFT code for the forces and phonopy 4.13 for the interpolation, with our own scripts for the force constants and sums", "known_error": "In our tests of r²SCAN on insulators without moments, the highest optical frequency at Γ, without any longitudinal shift, was typically 1.3% from the measured one (91 crystals) and the entropy at 298 K 1.2% (62), with nine in ten within about 6 and 4%, but one soft polar mode was 30% too low."}, "notes": ["The force constants are from frozen waves at 10 distinct wavevectors, on a superlattice that is at least 12 Å across.", "The LO–TO splitting is from Born charges and ε∞ found by perturbation theory with r²SCAN.", "The optical frequencies at Γ are without the shift of the longitudinal modes.", "The sums over the modes are given whether or not the crystal survives to each temperature, and leave out anharmonicity and thermal expansion.", "An instability between the calculated wavevectors could be missed, as could a weak one to a uniform strain.", "The Debye temperature is that of a Debye spectrum with the same mean frequency, and can lie far from the usual one, which rests on the sound waves.", "The dispersion's lines are in the reciprocal axes of the conventional cell, and run from Γ up to the wave that doubles the primitive cell. A point with * is interpolated, which is least sure for the lowest branches, and can make a real mode imaginary. At ζ = 0 the longitudinal modes have their shift for that direction.", "Wavevectors q are in the reciprocal axes of the conventional cell.", "The remaining notes are on the crystal's structure and ground state.", "The gap in r²SCAN is typically 20 to 30% too narrow, by our tests."], "structure": {"cell": {"a": 4.441, "c": 8.299}, "sites": [["Zn", "4a", 0, 0, 0], ["Si", "4b", 0, 0, 0.5], ["N", "8d", 0.3062, 0.25, 0.125]], "relaxed_in": "r²SCAN", "starting_structure": "a calculated one from the Alexandria database"}, "values": {"has_imaginary_modes": false, "highest_frequency_cm-1": 1020, "optical_frequencies_at_gamma_cm-1": [185, 185, 187, 228, 292, 292, 485, 485, 508, 508, 567, 590, 599, 659, 718, 718, 736, 875, 875, 891, 894], "highest_longitudinal_frequency_at_gamma_cm-1": 1020, "frequencies_at_zone_boundary_cm-1": {"q = (1/2, 0, 1/2)": [139, 148, 168, 182, 188, 208, 277, 302, 384, 396, 460, 462, 500, 550, 584, 613, 652, 715, 740, 811, 880, 884, 933, 940], "q = (1/2, 1/2, 0)": [141, 141, 159, 159, 175, 175, 307, 307, 389, 389, 452, 452, 529, 529, 586, 586, 689, 689, 770, 770, 880, 880, 924, 924], "q = (0, 0, 1)": [152, 152, 170, 170, 172, 172, 316, 316, 398, 398, 457, 457, 502, 502, 599, 599, 717, 717, 749, 749, 872, 872, 967, 967]}, "dispersion_cm-1": {"(ζ, 0, 0)": {"ζ = 0": [0, 0, 0, 185, 185, 187, 228, 292, 311, 485, 486, 508, 529, 567, 590, 599, 659, 718, 736, 788, 875, 891, 894, 987], "ζ = 1/4*": [94, 102, 145, 174, 181, 196, 247, 294, 305, 464, 472, 495, 518, 574, 586, 598, 655, 717, 735, 803, 876, 892, 900, 973], "ζ = 1/2": [137, 152, 160, 182, 201, 215, 286, 304, 330, 411, 450, 492, 495, 567, 581, 598, 656, 709, 735, 825, 876, 886, 922, 949], "ζ = 3/4*": [143, 154, 165, 178, 185, 193, 307, 320, 382, 397, 453, 467, 497, 523, 590, 602, 674, 712, 742, 806, 875, 876, 951, 952], "ζ = 1": [152, 152, 170, 170, 172, 172, 316, 316, 398, 398, 457, 457, 502, 502, 599, 599, 717, 717, 749, 749, 872, 872, 967, 967]}, "(ζ, ζ, 0)": {"ζ = 0": [0, 0, 0, 185, 185, 187, 228, 292, 311, 485, 486, 508, 529, 567, 590, 599, 659, 718, 736, 788, 875, 891, 894, 987], "ζ = 1/8*": [57, 77, 115, 179, 180, 194, 239, 298, 302, 477, 483, 497, 510, 584, 588, 598, 656, 718, 735, 790, 877, 892, 894, 982], "ζ = 1/4": [106, 131, 166, 166, 195, 196, 264, 297, 310, 453, 472, 475, 493, 586, 589, 600, 655, 718, 735, 791, 880, 887, 901, 965], "ζ = 3/8*": [141, 141, 157, 168, 178, 187, 289, 316, 343, 422, 454, 462, 501, 562, 586, 595, 668, 707, 749, 786, 881, 882, 911, 943], "ζ = 1/2": [141, 141, 159, 159, 175, 175, 307, 307, 389, 389, 452, 452, 529, 529, 586, 586, 689, 689, 770, 770, 880, 880, 924, 924]}, "(0, 0, ζ)": {"ζ = 0": [0, 0, 0, 185, 185, 187, 242, 292, 292, 485, 485, 508, 508, 590, 599, 655, 659, 718, 718, 736, 875, 875, 891, 1020], "ζ = 1/4*": [60, 60, 77, 183, 183, 186, 247, 295, 295, 482, 482, 507, 507, 570, 602, 637, 676, 723, 723, 734, 875, 875, 899, 1016], "ζ = 1/2": [110, 110, 136, 178, 178, 181, 271, 303, 303, 473, 473, 504, 504, 528, 601, 619, 693, 730, 734, 734, 874, 874, 918, 1006], "ζ = 3/4*": [142, 142, 162, 173, 173, 176, 312, 312, 327, 462, 462, 468, 503, 503, 598, 606, 707, 725, 744, 744, 873, 873, 943, 989], "ζ = 1": [152, 152, 170, 170, 172, 172, 316, 316, 398, 398, 457, 457, 502, 502, 599, 599, 717, 717, 749, 749, 872, 872, 967, 967]}}, "density_of_states": {"bin_width_cm-1": 100, "percent_of_modes": [1, 23, 6, 9, 13, 13, 8, 10, 10, 8, 0]}, "mean_frequency_cm-1": 503, "mean_frequency_by_element_cm-1": {"Zn": 191, "Si": 530, "N": 645}, "debye_temperature_of_the_mean_frequency_K": 964, "widest_gap_cm-1": 46, "branch_groups": [{"branches": 6, "range_cm-1": [0, 215], "kinetic_energy_percent": {"Zn": 88}}, {"branches": 14, "range_cm-1": [228, 826], "kinetic_energy_percent": {"N": 60, "Si": 35}}, {"branches": 4, "range_cm-1": [872, 1020], "kinetic_energy_percent": {"N": 80, "Si": 20}}], "zero_point_energy_meV_per_atom": 93.5, "vibrational_free_energy_meV_per_atom": {"50 K": 93, "100 K": 93, "200 K": 87, "298 K": 76, "600 K": 12, "1000 K": -124}, "vibrational_entropy_J_per_K_mol_atoms": {"50 K": 0.5, "100 K": 2.6, "200 K": 8.0, "298 K": 13.4, "600 K": 26.6, "1000 K": 38.3}, "isochoric_heat_capacity_J_per_K_mol_atoms": {"50 K": 1.4, "100 K": 5.1, "200 K": 11.2, "298 K": 15.6, "600 K": 21.6, "1000 K": 23.6}, "isochoric_specific_heat_at_298_K_J_per_g_K": 0.514, "mean_on_site_force_constant_N_per_m": {"Zn": 169, "Si": 551, "N": 380}, "rms_displacement_along_one_axis_at_298_K_Å": {"Zn": 0.066, "Si": 0.051, "N": 0.059}, "rms_displacement_along_one_axis_at_0_K_Å": {"Zn": 0.039, "Si": 0.038, "N": 0.047}, "rms_displacement_by_axis_at_298_K_Å": {"Zn": {"c": 0.071, "perpendicular to c": 0.064}, "Si": {"c": 0.052, "perpendicular to c": 0.051}, "N": {"c": 0.06, "perpendicular to c": 0.059}}}, "ground_state": {"method": "r²SCAN", "program": "dft", "energy_above_hull_meV_per_atom": 7, "magnetic_order": "none"}, "notes_on_the_results": {"notes": ["The zone's boundary is listed only where a wave doubles the cell. The softest mode there has 94% of its kinetic energy on Zn, and moves the atoms mostly along c. Zn moves furthest.", "The remaining notes are on the crystal's structure and ground state.", "The crystal lies 7 meV per atom above another structure of this formula, one from the Materials Project in space group Pna2_1."]}, "run_times": {"this_property": ["r²SCAN single point, 31 runs: from 5 s (8 atoms, 128 k-points) to 21 s (16 atoms, 64 k-points) on 4 vCPUs (AMD EPYC), summing to 6.7 min.", "r²SCAN single point, 38 runs (32 atoms, 32 k-points): 9 to 15 s each on 16 vCPUs (AMD EPYC), summing to 7.2 min.", "r²SCAN DFPT permittivity and Born charges with their ground state (8 atoms, 5×5×5 k-mesh, further k-points of its own for the field's response): 15 s on 4 vCPUs (AMD EPYC).", "phonopy, phonon spectrum and thermal properties from given force constants (8 atoms): 4 s on 4 vCPUs (AMD EPYC).", "phonopy, phonon density of states from given force constants (8 atoms): 3 s on 4 vCPUs (AMD EPYC).", "phonopy, phonon dispersion from given force constants (8 atoms): 3 s on 4 vCPUs (AMD EPYC).", "Together these used 2.4 vCPU-hours."]}}